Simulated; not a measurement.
{"formula": "La3NiRh", "space_group": "C2/m", "property": "relaxed structure and formation energy", "method": {"name": "r²SCAN", "program": "dft", "known_error": "On alloys and other crystals with few anions or none in our tests, it missed measured formation enthalpies by 0.05 eV per atom and volumes by 1.5% on average. Its competing phases and elements may have used any of our builds. Put on one zero, their energies agreed within 0.13 meV per atom in nine of ten, but about one magnetic run in fifty ended in another state."}, "notes": ["A learned potential took the relaxation's first steps, and DFT finished it. No distortion of lower symmetry was looked for, except any that an order of spins or orbitals brings, so the crystal may be unstable against one.", "The hull is built from a list of measured and predicted phases of these elements, in the same method. Most of those were relaxed by a learned potential and then loosely by DFT, which in a few left the potential's cell as it was.", "In our tests the cohesive energies of 22 transition metals missed by 0.4 eV per atom on average, and a compound carries its elements' errors in proportion.", "The states at the Fermi level are averaged over about 0.1 eV.", "A label such as La1 counts that element's sites, in the structure's order.", "The formation energy is relative to double hcp La, ferromagnetic fcc Ni and fcc Rh.", "Our list of phases has no other structure of this formula, so none was compared."], "values": {"formation_energy_eV_per_atom": -0.425, "energy_above_hull_meV_per_atom": 50, "cohesive_energy_eV_per_atom": 4.8, "band_gap_eV": 0.0, "states_at_fermi_level_per_eV_per_atom": 0.86, "unenhanced_sommerfeld_coefficient_mJ_per_K2_per_mol_of_atoms": 2.04, "density_g_per_cm3": 6.72, "volume_Å3_per_atom": 28.57, "magnetic_order": "none", "dimensions_of_bonding": 3, "is_polar": false, "nearest_neighbours_Å": {"Ni–Ni": 2.58, "La–Ni": 2.83, "La–Rh": 2.84}, "neighbours": {"La1": "2 Rh at 2.84 Å, 2 Ni at 2.97 Å and 9 La at 3.69 to 4.15 Å", "La2": "4 Ni (2 at 2.83 and 2 at 3.16 Å), 1 Rh at 2.88 Å and 9 La at 3.62 to 4.15 Å", "La3": "3 Rh (2 at 2.84 and 1 at 2.96 Å), 1 Ni at 3.37 Å and 9 La at 3.93 to 4.03 Å", "Ni": "1 Ni at 2.58 Å and 7 La at 2.83 to 3.37 Å", "Rh": "6 La (4 at 2.84, 1 at 2.88 and 1 at 2.96 Å) [octahedron, angles 86 to 93°]"}, "lowest_mixture_of_other_formulas": [{"formula": "LaNi", "space_group": "Cmcm", "share_of_atoms": 0.4, "formation_energy_eV_per_atom": -0.264, "structure_is_from": "the Materials Project"}, {"formula": "La7Rh3", "space_group": "P6_3mc", "share_of_atoms": 0.333, "formation_energy_eV_per_atom": -0.572, "structure_is_from": "the Materials Project"}, {"formula": "La5Rh3", "space_group": "P-1", "share_of_atoms": 0.267, "formation_energy_eV_per_atom": -0.67, "structure_is_from": "Alexandria"}], "energy_above_that_mixture_meV_per_atom": 50}, "structure": {"cell": {"a": 13.38, "b": 4.032, "c": 10.763, "beta": 100.28}, "sites": [["La", "4i", 0.1114, 0, 0.2417], ["La", "4i", 0.1286, 0, 0.588], ["La", "4i", 0.3665, 0, 0.0962], ["Ni", "4i", 0.4856, 0, 0.6152], ["Rh", "4i", 0.2604, 0, 0.8305]], "relaxed_in": "r²SCAN", "before_relaxation": {"source": "a calculated one from the Alexandria database", "space_group": "C2/m", "cell": {"a": 13.341, "b": 4.07, "c": 10.78, "beta": 100.74}, "sites": [["La", "4i", 0.1117, 0, 0.2397], ["La", "4i", 0.1307, 0, 0.5862], ["La", "4i", 0.3682, 0, 0.0973], ["Ni", "4i", 0.4827, 0, 0.6156], ["Rh", "4i", 0.26, 0, 0.832]]}}, "notes_on_the_results": {"notes": ["No lower state came from starting with parallel or opposed spins."]}, "run_times": {"relaxation_and_ground_state": ["The learned potential PET-OMat, first guess at the structure, which DFT may not use (10 atoms): 8 s on 4 vCPUs (Intel Xeon).", "r²SCAN single point, 2 runs (10 atoms): 24 s (144 k-points, light settings) and 25 s (36 k-points, spin-polarised) on 4 vCPUs (AMD EPYC).", "r²SCAN single point, 19 runs (10 atoms): from 14 s to 34 s (both of those: 144 k-points, spin-polarised, light settings) on 16 vCPUs (AMD EPYC), summing to 6.3 min.", "r²SCAN relaxation (10 atoms, 144 k-points, 5 steps): 21 s on 16 vCPUs (AMD EPYC).", "r²SCAN single point with band energies (10 atoms, 180 k-points, bands at 236 k-points): 25 s on 16 vCPUs (AMD EPYC).", "Together these used 1.9 vCPU-hours."]}}